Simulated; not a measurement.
{"formula": "LiCoF6", "space_group": "P-1", "property": "magnetic ground state among collinear orders", "method": {"name": "r²SCAN+U (U = 2.3 eV on Co)", "program": "dft", "known_error": "On oxides and halides with a U in our tests, it told rightly whether a magnet has a net moment or is an antiferromagnet in 158 of 184, missed measured ordered moments by 0.3 μB on average, and gave an order to 10 of 11 that really have none. Its competing phases and elements may have used any of our builds. Put on one zero, their energies agreed within 0.13 meV per atom in nine of ten, but about one magnetic run in fifty ended in another state."}, "notes": ["The moments are spins alone, and a site's is that within a sphere whose radius is about 0.4 of its atom's shortest bond.", "A label such as F3 counts that element's sites, in the structure's order.", "The crystal's structure is within 0.1 Å of space group R-3.", "In our tests on five chlorides and bromides, the gap in r²SCAN with a U was up to 1.5 eV too narrow. We have tested no fluoride, whose gap may be several eV too narrow.", "With a U, an order of the d orbitals can distort a crystal far more than it really does."], "caution": "Some of these results are doubtful; see the notes after them.", "values": {"magnetic_order": "antiferromagnetic", "kind_of_order_is_decided_in_this_method": true, "net_moment_μB_per_formula_unit": 0.0, "site_moments_μB": {"Co": [1.51, -1.51], "F3": [0.06, -0.06], "F1": [0.06, -0.06]}, "list_of_orders": [{"order": "the ground state's order (spins opposed in all of the Co–Co pairs at 4.83 Å, none at 4.85 Å and 1/3 at 5.17 Å)", "energy_meV_per_magnetic_atom": -1.2}, {"order": "spins opposed in half of the Co–Co pairs at 4.83 Å, all at 4.85 Å and 1/3 at 5.17 Å", "energy_meV_per_magnetic_atom": -1.0}, {"order": "spins opposed in all of the Co–Co pairs at 4.83 Å, none at 4.85 Å and 2/3 at 5.17 Å", "energy_meV_per_magnetic_atom": -0.8}, {"order": "spins opposed in half of the Co–Co pairs at 4.83 Å, all at 4.85 Å and 2/3 at 5.17 Å", "energy_meV_per_magnetic_atom": -0.6}, {"order": "parallel spins", "energy_meV_per_magnetic_atom": 0}]}, "structure": {"cell": {"a": 4.826, "b": 4.832, "c": 5.165, "alpha": 90.43, "beta": 117.62, "gamma": 119.73}, "sites": [["Li", "1a", 0, 0, 0], ["Co", "1g", 0, 0.5, 0.5], ["F", "2i", 0.1269, 0.724, 0.2664], ["F", "2i", 0.1379, 0.8661, 0.7352], ["F", "2i", 0.4564, 0.5942, 0.7305]], "relaxed_in": "r²SCAN+U (U = 2.3 eV on Co)", "starting_structure": "a calculated one from the Open Quantum Materials Database"}, "ground_state": {"method": "r²SCAN+U", "program": "dft", "energy_above_hull_meV_per_atom": 23}, "notes_on_the_results": {"notes": ["By their coarse meshes of k-points, the list's energies can be several meV off.", "The crystal's relaxation began in space group R-3 with 8 atoms in the primitive cell, and didn't keep that symmetry.", "Spins are opposed in all of the Co–Co pairs at 4.83 Å and in none at 4.85 Å. The spins form alternating (1 −1 0) layers, 4.0 Å apart.", "This is the lowest state found from 13 collinear starts. The list's distances and energies, per Co, are from rougher runs with fewer k-points, on the structure relaxed from parallel spins. With the full k-points, and relaxed only where that promised a gain, this state lies 1.2 meV per Co below parallel spins. Relaxing this order promised next to no gain, so its structure is the one to which the parallel start relaxed. The list leaves out further states, from +0.5 up.", "The electrons with a U may settle in several states, and this is the lowest that a search found in this cell. The orbitals with a U have less symmetry than the starting structure, and the atoms were free to follow. A run that starts from free atoms' orbitals, with high parallel spins, ends instead in a metal. That lies 32 meV per atom above the lowest state that a search of the orbitals finds, with both on a starting guess that a learned potential had relaxed and DFT hadn't."]}}